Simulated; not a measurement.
{"formula": "Ti(N3)Cl3", "space_group": "P-1", "property": "infrared spectrum", "method": {"name": "r²SCAN+rVV10, from the harmonic vibrations at Γ and the Born charges, with the response to a field in r²SCAN", "program": "dft", "known_error": "In our tests of r²SCAN on 200 measured infrared and Raman lines of 41 crystals, half of the frequencies were within 1.6% and nine in ten within 7%, soft ones worst, but no intensity was compared with a measurement."}, "notes": ["By symmetry, the optical modes are 21Ag, seen in Raman spectra alone; and 18Au, seen in infrared spectra alone.", "Only a few kinds of bond are examined in naming a mode's motion, so it may also stretch others.", "The lines are at their harmonic, transverse frequencies. Stability away from Γ wasn't calculated. Intensities are areas, averaged over directions and for a mole of the formula as it's written. A relative one has the largest as 100, and is null where symmetry forbids the line. Only the main shares of the kinetic energy are given.", "The remaining notes are on the crystal's structure and ground state.", "r²SCAN makes azides too stable beside N₂. So an azide can seem stable though the real one would release energy by giving off N₂.", "The gap in r²SCAN+rVV10 is typically 20 to 30% too narrow, by our tests."], "structure": {"cell": {"a": 5.783, "b": 6.569, "c": 7.461, "alpha": 87.66, "beta": 82.78, "gamma": 79.11}, "sites": [["Ti", "2i", 0.2184, 0.4309, 0.1362], ["N", "2i", 0.1102, 0.3852, 0.8783], ["N", "2i", 0.2136, 0.2529, 0.7697], ["N", "2i", 0.3107, 0.1323, 0.6702], ["Cl", "2i", 0.1189, 0.1445, 0.2554], ["Cl", "2i", 0.2617, 0.583, 0.3857], ["Cl", "2i", 0.3922, 0.7351, 0.9621]], "relaxed_in": "r²SCAN+rVV10", "starting_structure": "a measured one from the Crystallography Open Database"}, "values": {"infrared_active_lines": 18, "strongest_line_cm-1": 2210, "its_intensity_km_per_mol": 1104, "total_intensity_km_per_mol": 3457, "highest_polar_longitudinal_frequency_cm-1": 2232, "lines": [{"frequency_cm-1": 65, "symmetry": "Ag", "relative_intensity": null, "raman_active": true, "kinetic_energy": "Cl 68%, Ti 18%"}, {"frequency_cm-1": 77, "symmetry": "Au", "relative_intensity": 0, "raman_active": false, "kinetic_energy": "Cl 79%"}, {"frequency_cm-1": 81, "symmetry": "Ag", "relative_intensity": null, "raman_active": true, "kinetic_energy": "Cl 87%"}, {"frequency_cm-1": 97, "symmetry": "Ag", "relative_intensity": null, "raman_active": true, "kinetic_energy": "N 54%, Cl 45%"}, {"frequency_cm-1": 101, "symmetry": "Au", "relative_intensity": 0, "raman_active": false, "kinetic_energy": "Cl 91%"}, {"frequency_cm-1": 108, "symmetry": "Ag", "relative_intensity": null, "raman_active": true, "kinetic_energy": "Cl 47%, N 44%"}, {"frequency_cm-1": 115, "symmetry": "Au", "relative_intensity": 0, "raman_active": false, "kinetic_energy": "N 71%, Cl 24%"}, {"frequency_cm-1": 117, "symmetry": "Ag", "relative_intensity": null, "raman_active": true, "kinetic_energy": "Cl 80%"}, {"frequency_cm-1": 119, "symmetry": "Ag", "relative_intensity": null, "raman_active": true, "kinetic_energy": "Cl 58%, N 24%, Ti 18%"}, {"frequency_cm-1": 122, "symmetry": "Au", "relative_intensity": 2, "raman_active": false, "kinetic_energy": "Cl 72%, N 19%"}, {"frequency_cm-1": 142, "symmetry": "Ag", "relative_intensity": null, "raman_active": true, "kinetic_energy": "Cl 82%, N 17%"}, {"frequency_cm-1": 143, "symmetry": "Au", "relative_intensity": 0, "raman_active": false, "kinetic_energy": "N 81%, Cl 17%"}, {"frequency_cm-1": 151, "symmetry": "Ag", "relative_intensity": null, "raman_active": true, "kinetic_energy": "Cl 55%, N 41%"}, {"frequency_cm-1": 160, "symmetry": "Au", "relative_intensity": 3, "raman_active": false, "kinetic_energy": "Cl 75%, Ti 15%"}, {"frequency_cm-1": 167, "symmetry": "Au", "relative_intensity": 4, "raman_active": false, "kinetic_energy": "Cl 86%"}, {"frequency_cm-1": 185, "symmetry": "Ag", "relative_intensity": null, "raman_active": true, "kinetic_energy": "Cl 57%, Ti 38%"}, {"frequency_cm-1": 204, "symmetry": "Au", "relative_intensity": 3, "raman_active": false, "kinetic_energy": "Cl 75%, Ti 16%", "motion": "stretches Ti–Cl"}, {"frequency_cm-1": 211, "symmetry": "Ag", "relative_intensity": null, "raman_active": true, "kinetic_energy": "Ti 37%, N 33%, Cl 30%"}, {"frequency_cm-1": 218, "symmetry": "Ag", "relative_intensity": null, "raman_active": true, "kinetic_energy": "Cl 92%"}, {"frequency_cm-1": 232, "symmetry": "Ag", "relative_intensity": null, "raman_active": true, "kinetic_energy": "N 78%", "motion": "turns N₃ groups"}, {"frequency_cm-1": 238, "symmetry": "Au", "relative_intensity": 7, "raman_active": false, "kinetic_energy": "N 61%, Cl 33%"}, {"frequency_cm-1": 272, "symmetry": "Au", "relative_intensity": 0, "raman_active": false, "kinetic_energy": "N 63%, Cl 34%"}, {"frequency_cm-1": 307, "symmetry": "Ag", "relative_intensity": null, "raman_active": true, "kinetic_energy": "Cl 53%, N 41%"}, {"frequency_cm-1": 333, "symmetry": "Au", "relative_intensity": 35, "raman_active": false, "kinetic_energy": "Cl 50%, Ti 39%", "motion": "stretches Ti–Cl"}, {"frequency_cm-1": 346, "symmetry": "Ag", "relative_intensity": null, "raman_active": true, "kinetic_energy": "N 59%, Ti 24%, Cl 17%"}, {"frequency_cm-1": 378, "symmetry": "Ag", "relative_intensity": null, "raman_active": true, "kinetic_energy": "N 65%, Ti 24%", "motion": "stretches Ti–N"}, {"frequency_cm-1": 407, "symmetry": "Au", "relative_intensity": 40, "raman_active": false, "kinetic_energy": "Ti 48%, Cl 44%", "motion": "stretches Ti–Cl"}, {"frequency_cm-1": 421, "symmetry": "Ag", "relative_intensity": null, "raman_active": true, "kinetic_energy": "Cl 52%, Ti 45%", "motion": "stretches Ti–Cl"}, {"frequency_cm-1": 421, "symmetry": "Au", "relative_intensity": 17, "raman_active": false, "kinetic_energy": "N 67%, Cl 25%"}, {"frequency_cm-1": 429, "symmetry": "Ag", "relative_intensity": null, "raman_active": true, "kinetic_energy": "Cl 53%, Ti 46%", "motion": "stretches Ti–Cl"}, {"frequency_cm-1": 448, "symmetry": "Au", "relative_intensity": 37, "raman_active": false, "kinetic_energy": "Ti 54%, Cl 32%", "motion": "stretches Ti–Cl"}, {"frequency_cm-1": 565, "symmetry": "Ag", "relative_intensity": null, "raman_active": true, "kinetic_energy": "N 100%", "motion": "bends N₃ groups"}, {"frequency_cm-1": 573, "symmetry": "Au", "relative_intensity": 0, "raman_active": false, "kinetic_energy": "N 100%", "motion": "bends N₃ groups"}, {"frequency_cm-1": 669, "symmetry": "Ag", "relative_intensity": null, "raman_active": true, "kinetic_energy": "N 100%", "motion": "bends N₃ groups"}, {"frequency_cm-1": 670, "symmetry": "Au", "relative_intensity": 16, "raman_active": false, "kinetic_energy": "N 99%", "motion": "bends N₃ groups"}, {"frequency_cm-1": 1295, "symmetry": "Au", "relative_intensity": 47, "raman_active": false, "kinetic_energy": "N 100%", "motion": "stretches N–N"}, {"frequency_cm-1": 1315, "symmetry": "Ag", "relative_intensity": null, "raman_active": true, "kinetic_energy": "N 100%", "motion": "stretches N–N"}, {"frequency_cm-1": 2210, "symmetry": "Au", "relative_intensity": 100, "raman_active": false, "kinetic_energy": "N 100%", "motion": "stretches N–N antisymmetrically"}, {"frequency_cm-1": 2215, "symmetry": "Ag", "relative_intensity": null, "raman_active": true, "kinetic_energy": "N 100%", "motion": "stretches N–N antisymmetrically"}]}, "ground_state": {"method": "r²SCAN+rVV10", "program": "dft", "energy_above_hull_meV_per_atom": 268, "magnetic_order": "none"}, "notes_on_the_results": {"notes": ["The Born charges, as means over directions and each element's atoms, are 4.14 for Ti, −0.42 for N and −0.96 for Cl. A line's dipole needn't follow from the mean Born charges, since their principal values run from −3.30 to 3.40 for N and from −2.09 to −0.24 for Cl."]}, "run_times": {"this_property": ["r²SCAN+rVV10 finite-difference Γ-point phonons with their ground state (14 atoms, 60 k-points): 2.1 min on 16 vCPUs (Intel Xeon).", "r²SCAN DFPT permittivity and Born charges with their ground state (14 atoms, 60 k-points, further k-points of its own for the field's response): 13 s on 16 vCPUs (AMD EPYC).", "Together these used 37 vCPU-minutes."]}}